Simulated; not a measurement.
{"formula": "PtHg", "space_group": "P4/mmm", "property": "sound speeds, the Debye temperature, and rough estimates of the thermal conductivity", "method": {"name": "Christoffel's equation for sound, starting from the crystal as relaxed in r²SCAN", "program": "dft", "run_in": "r²SCAN", "by_quantity": ["Debye temperature, longitudinal speed of sound, transverse speed of sound: r²SCAN, from the elastic constants"], "in_general": "The elastic constants, from strained cells in the ground state's own method, give the speeds and the Debye temperature. Cahill's model gives the conductivity of a glass, and Slack's formula a rough one for the crystal, with no scattering calculated and the anharmonicity guessed from Poisson's ratio. In our test on 51 measured crystals, with r²SCAN's elastic constants, Slack's was typically off by a factor of 2.6, either way. The ground state's own program gives the stresses. Our own scripts fit the elastic constants to them, and apply the published formulas."}, "values": {"longitudinal_sound_speed_of_a_polycrystal_in_km/s": 3.37, "shear_sound_speed_of_a_polycrystal_in_km/s": 1.4, "Debye_mean_of_the_sound_speeds_in_km/s": 1.57, "highest_sound_speed_in_any_direction_in_km/s": 3.51, "lowest_sound_speed_in_any_direction_in_km/s": 1.16, "acoustic_impedance_of_a_polycrystal_in_MRayl": 63.0, "Debye_temperature_from_the_elastic_constants_in_K": 180, "least_lattice_thermal_conductivity_at_300_K_by_Cahill's_model_in_W/(m_K)": 0.49, "lattice_thermal_conductivity_at_300_K_by_Slack's_formula_in_W/(m_K)": null}, "structure": {"cell": {"a": 3.002, "c": 3.906}, "sites": [["Pt", "1a", 0, 0, 0], ["Hg", "1d", 0.5, 0.5, 0.5]], "relaxed_in": "r²SCAN", "starting_structure": "a measured one from the Crystallography Open Database"}, "notes_on_the_results": {"notes": ["Sound, from the elastic constants by the DFT code's r²SCAN: in a polycrystal 3.37 km/s lengthwise and 1.40 in shear, from a bulk modulus of 164 GPa, a shear modulus of 36.5 GPa and a density of 18.67 g/cm³. Its acoustic impedance is 63.0 MRayl.", "The three waves' speeds in km/s are 3.51, 1.43 and 1.16 along a; 3.33, 1.43 and 1.43 along c. Over all directions they range from 1.16 to 3.51.", "Debye temperature: 180 K, from a mean speed of 1.57 km/s, which is over the single crystal's directions and weights the slowest waves most.", "Cahill's model gives 0.49 W/(m K) at 300 K for the conductivity that its lattice would have as a glass, which is roughly the least that it could have.", "In r²SCAN it is a metal, whose electrons carry and scatter heat, so Slack's estimate is left out."]}, "run_times": {"this_calculation": ["r²SCAN relaxation in a fixed cell for the elastic constants, 4 runs (2 atoms, 15,309 k-points, 1 step): 9 to 17 s each on 16 vCPUs (AMD EPYC), summing to 51 s."]}}